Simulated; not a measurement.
{"formula": "GeSbSe2I", "space_group": "C2/m", "property": "electric field gradients and quadrupole couplings", "method": {"name": "r²SCAN+rVV10", "program": "dft", "known_error": "In our tests on 74 crystals, 83 quadrupole couplings of various elements lay typically 10% from the measured ones, and within 25% four times in five, though small ones can be far off."}, "notes": ["The gradients are for atoms at rest. Vzz is the tensor's principal value of largest size. A coupling is the size of eQVzz/h, for the isotope's tabulated quadrupole moment Q (Stone, IAEA, INDC(NDS)-0833, 2021). A site's number counts its element's sites in the structure's order.", "Spin–orbit coupling is left out, which can move the gradients at and beside Sb and I. In our tests it moved some heavy elements' by next to nothing, and Bi's in Bi₂Se₃ by over half.", "The remaining notes are on the crystal's structure and ground state.", "Without spin–orbit coupling, a narrow gap in r²SCAN+rVV10 of a compound of Sb, Te, Hg or Tl can be too wide as well as too narrow."], "structure": {"cell": {"a": 13.358, "b": 4.062, "c": 10.439, "beta": 91.08}, "sites": [["Ge", "2a", 0, 0, 0], ["Ge", "2c", 0, 0, 0.5], ["Sb", "4i", 0.2922, 0, 0.1794], ["Se", "4i", 0.0769, 0, 0.756], ["Se", "4i", 0.359, 0, 0.9425], ["I", "4i", 0.3585, 0, 0.5867]], "relaxed_in": "r²SCAN+rVV10", "starting_structure": "a calculated one, made by putting other elements into a structure from the Materials Project or the Crystallography Open Database and relaxing it with the learned potential PET-OMat"}, "values": {"sites": {"Ge1": {"Vzz_1e21_V_per_m2": -2.34, "asymmetry": 0.34, "isotope": "73Ge", "quadrupole_coupling_size_MHz": 11.1, "highest_NQR_line_MHz": 1.83}, "Ge2": {"Vzz_1e21_V_per_m2": 3.25, "asymmetry": 0.25, "isotope": "73Ge", "quadrupole_coupling_size_MHz": 15.4, "highest_NQR_line_MHz": 2.55}, "Sb": {"Vzz_1e21_V_per_m2": -16.5, "asymmetry": 0.02, "isotope": "121Sb", "quadrupole_coupling_size_MHz": 217, "highest_NQR_line_MHz": 65.0}, "Se1": {"Vzz_1e21_V_per_m2": -14.3, "asymmetry": 0.3}, "Se2": {"Vzz_1e21_V_per_m2": 14.3, "asymmetry": 0.28}, "I": {"Vzz_1e21_V_per_m2": -25.9, "asymmetry": 0.43, "Vzz_axis": "at 85° to its shortest bond (to Ge)", "isotope": "127I", "quadrupole_coupling_size_MHz": 430, "highest_NQR_line_MHz": 125}}}, "ground_state": {"method": "r²SCAN+rVV10", "program": "dft", "energy_above_hull_meV_per_atom": 55, "magnetic_order": "none"}, "notes_on_the_results": {"notes": ["By Löwdin's projections, I's p orbital along the axis of Vzz holds 1.89 electrons, and the two across it 1.67 each on average. These counts move charge from anions to cations, so they compare only between sites with like neighbours, and to about 0.03 electron. In our tests such counts followed large changes of a gradient, but not always those of about 10%."]}, "run_times": {"this_property": ["r²SCAN+rVV10 single point with electric field gradients (10 atoms, 144 k-points): 13 s on 16 vCPUs (Intel Xeon).", "r²SCAN+rVV10 single point (10 atoms, 144 k-points): 19 s on 16 vCPUs (Intel Xeon).", "Together these used 8.5 vCPU-minutes."]}}